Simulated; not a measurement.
{"material": "Al0.67Sc0.33N with Mg on 2.08% of the cation sites and O on 2.08% of the anion sites, stress-free", "wanted": "its permittivity, stiffness and piezoelectric constants", "series": ["Wurtzites with 1 Mg on cation sites and 1 O on anion sites, in a cell of 48 formula units, stress-free: the host changes", "Al0.67Sc0.33N with 1 X on cation sites and 1 O on anion sites, in a cell of 48 formula units, stress-free: the element X changes", "Al0.67Sc0.33N with n Mg on cation sites and n O on anion sites, in a cell of 48 formula units, stress-free: the number n changes"], "method": "Plane-wave PAW DFT in our DFT code, at 0 K, in a neutral periodic cell of 48 formula units, Al31Sc16MgN47O, with a smooth cutoff centred at 570 eV (510 in HSE06). Structures were searched with the learned potential PET-MAD, and relaxed on the forces of r²SCAN+rVV10. The cations are in one fixed quasi-random arrangement. Vacancies and guest anions are on the lowest sites that a search of the stress-free phase found. The cell's a and c are relaxed, and it keeps its hexagonal shape. Values in r²SCAN, PBEsol, LDA and HSE06 are each relaxed again in that functional, on its own lattice. Gaps are between the last filled and the first empty level on four k-points that include Γ, after a search for lower electronic states. Optical permittivities and Born charges are by perturbation theory, on k-points that our DFT code refines. The ions' harmonic response, the stiffness and the Berry phases are by finite differences on the k-point (¼, ¼, ¼), and in HSE06 on those four points.", "definitions": "Permittivities are relative and at fixed strain, stiffnesses are at fixed field, and piezoelectric constants are the proper ones. All are those of one domain, with no part from moving walls, hopping defects or a change of phase. Axis 3 is c, from a cation to the anion that it bonds along c, and the tensors are averaged about it. d33f = e33/C33 and e31f = e31 − e33·C13/C33 are a clamped film's, kt² = e33²/(e33² + ε₀·ε33·C33), and the sound speed is the longitudinal one at open circuit. The effective polar frequency is that at which one vibration with all the Born charges' strength would give the ions' part of the permittivity. The shifts are means along axis 3, for a field or a strain along it, and linearity is tested only there. Coordinations are Hoppe's effective ones.", "known_errors": ["Mean errors of r²SCAN+rVV10 against measurements at room temperature, with marks that were set beforehand: undoped wurtzites' stiffness, 5% on 15 values (mark 10%); undoped wurtzites' piezoelectric constants, 17% on 6 values (mark 20%); undoped wurtzites' static permittivity, 8% on 5 values (mark 15%); AlScN's stiffness, 5% on 14 values (mark 10%) and 8% on 6 changes with doping (mark 50%); AlScN's piezoelectric constants e, 10% on 11 values (mark 20%) and 22% on 2 changes with doping (mark 50%); AlScN's piezoelectric constants d, 13% on 7 values (mark 30%); d33 in wurtzite alloys other than AlScN, 57% on 4 values (mark 30%), which misses; their gain in d33, 37% on 6 changes with doping (mark 50%); AlN alloys' coupling, 36% on 7 values (mark 30%) and 65% on 2 changes with doping (mark 50%), which misses; AlN alloys' sound speed, 6% on 5 values (mark 7%) and 20% on 3 changes with doping (mark 50%); AlN alloys' static permittivity, 19% on 8 values (mark 20%); wurtzites' optical permittivity, 12% on 11 values (mark 10%) and 37% on 5 changes with doping (mark 50%), which misses.", "For AlN and its alloys alone, the sizes were off by these amounts: static permittivity −35 to +15% (9 values); constants e −13 to +24% (14 values); constants d −22 to +28% (9 values); coupling −4 to +94% (7 values); stiffness −16 to +14% (19 values); optical permittivity −6 to −3% (3 values).", "Most alloys' measured values are films' or resonators', and laboratories differ by up to about half, so that error may not all be the method's. Strained films, GaN's piezoelectric constants and hosts other than AlN, GaN and ZnO weren't checked against measurements.", "Against denser k-meshes, in three alloys, the semilocal permittivities, stiffnesses and e33 moved by 0.2% at most, and the shears' e by under 2%.", "In 8 polar cells VASP, along our DFT code's patterns of shifts, differed on average by 12.6% in the ions' part of ε33, 1.2% in e33 and 0.3% in C33.", "In 12 nitride alloys, the standard deviation between two or three quasi-random arrangements was 0 to 8% in e33, 1 to 12% in d33f and 0 to 5% in ε33."], "phases": {"wurtzite": {"static_permittivity_33": {"r²SCAN+rVV10": 13.07, "r²SCAN": 12.99, "PBEsol": 14.1, "LDA": 14.01, "HSE06": 12.92}, "static_permittivity_11": {"r²SCAN+rVV10": 9.38, "r²SCAN": 9.42, "PBEsol": 9.94, "LDA": 9.75, "HSE06": 9.19}, "optical_permittivity_33": {"r²SCAN+rVV10": 5.18, "r²SCAN": 5.15, "PBEsol": 5.68, "LDA": 5.62, "HSE06": 4.92}, "optical_permittivity_11": {"r²SCAN+rVV10": 4.94, "r²SCAN": 4.92, "PBEsol": 5.37, "LDA": 5.33, "HSE06": 4.71}, "e33_C_per_m2": {"r²SCAN+rVV10": 2.65, "r²SCAN": 2.52, "PBEsol": 2.83, "LDA": 3.02, "HSE06": 2.65}, "e31_C_per_m2": {"r²SCAN+rVV10": -0.78, "r²SCAN": -0.74, "PBEsol": -0.8, "LDA": -0.85, "HSE06": -0.76}, "e15_C_per_m2": {"r²SCAN+rVV10": -0.24, "r²SCAN": -0.23, "PBEsol": -0.24, "LDA": -0.25, "HSE06": -0.23}, "d33_pm_per_V": {"r²SCAN+rVV10": 26.0, "r²SCAN": 23.2, "PBEsol": 34.9, "LDA": 39.7, "HSE06": 26.0}, "d31_pm_per_V": {"r²SCAN+rVV10": -9.3, "r²SCAN": -8.4, "PBEsol": -12.3, "LDA": -13.9, "HSE06": -9.2}, "d15_pm_per_V": {"r²SCAN+rVV10": -2.3, "r²SCAN": -2.2, "PBEsol": -2.5, "LDA": -2.5, "HSE06": -2.2}, "d33f_pm_per_V": {"r²SCAN+rVV10": 13.35, "r²SCAN": 12.43, "PBEsol": 16.18, "LDA": 17.23, "HSE06": 13.45}, "e31f_C_per_m2": {"r²SCAN+rVV10": -2.57, "r²SCAN": -2.37, "PBEsol": -2.95, "LDA": -3.29, "HSE06": -2.56}, "thickness_coupling_kt2_percent": {"r²SCAN+rVV10": 23.4, "r²SCAN": 21.4, "PBEsol": 26.8, "LDA": 29.6, "HSE06": 23.8}, "C33_GPa": {"r²SCAN+rVV10": 198, "r²SCAN": 203, "PBEsol": 175, "LDA": 175, "HSE06": 197}, "C11_GPa": {"r²SCAN+rVV10": 309, "r²SCAN": 308, "PBEsol": 292, "LDA": 306, "HSE06": 311}, "C12_GPa": {"r²SCAN+rVV10": 151, "r²SCAN": 147, "PBEsol": 148, "LDA": 159, "HSE06": 149}, "C13_GPa": {"r²SCAN+rVV10": 135, "r²SCAN": 131, "PBEsol": 133, "LDA": 142, "HSE06": 134}, "C44_GPa": {"r²SCAN+rVV10": 103, "r²SCAN": 102, "PBEsol": 97, "LDA": 102, "HSE06": 105}, "sound_speed_along_c_km_per_s": {"r²SCAN+rVV10": 8.75, "r²SCAN": 8.77, "PBEsol": 8.4, "LDA": 8.47, "HSE06": 8.75}, "gap_eV": {"r²SCAN+rVV10": 3.76, "r²SCAN": 3.81, "PBEsol": 3.26, "LDA": 3.19, "HSE06": 4.66}, "lattice_constants_A": {"r²SCAN+rVV10": [3.267, 4.989], "r²SCAN": [3.269, 5.009], "PBEsol": [3.275, 4.967], "LDA": [3.252, 4.908], "HSE06": [3.268, 4.99]}, "what_explains_them_in_r²SCAN+rVV10": {"c_over_a": 1.527, "mean_u": 0.396, "least_and_most_buckling_of_a_column_A": [0.34, 0.62], "volume_per_cation_site_A3": 23.06, "density_g_per_cm3": 3.382, "by_element": {"Al": {"coordination": 4.0, "bond_A": 1.906, "bader_charge_e": 2.49, "born_charge_11_33_e": [2.63, 2.76], "shift_against_N_pm_per_MV_per_cm": 0.27, "shift_against_N_pm_per_percent_of_strain": 1.1}, "Sc": {"coordination": 4.0, "bond_A": 2.072, "bader_charge_e": 1.88, "born_charge_11_33_e": [3.0, 3.25], "shift_against_N_pm_per_MV_per_cm": 0.46, "shift_against_N_pm_per_percent_of_strain": 2.4}, "Mg": {"coordination": 4.0, "bond_A": 2.044, "bader_charge_e": 1.7, "born_charge_11_33_e": [1.87, 2.0], "shift_against_N_pm_per_MV_per_cm": 0.33, "shift_against_N_pm_per_percent_of_strain": 1.61}, "N": {"coordination": 3.8, "bond_A": 1.947, "bader_charge_e": -2.29, "born_charge_11_33_e": [-2.75, -2.92]}, "O": {"coordination": 3.6, "bond_A": 1.985, "bader_charge_e": -1.6, "born_charge_11_33_e": [-2.28, -2.48], "shift_against_N_pm_per_MV_per_cm": 0.2, "shift_against_N_pm_per_percent_of_strain": 1.28}}, "largest_shear_stress_that_the_held_shape_leaves_GPa": 0.5, "vacancies'_and_guest_anions'_sites": [{"what": "O", "bonded_sites": ["Al", "Mg", "Sc", "Sc"], "nearest_dopant_A": 2.0}], "effective_polar_frequency_11_33_per_cm": [612, 486], "ions'_part_of_the_permittivity_33": {"linear": 7.89, "between fields of ±1 MV/cm": 7.87}, "with_the_ions_clamped": {"e33_C_per_m2": -0.49, "C33_GPa": 358}, "ions'_part_of_e33_C_per_m2": {"linear": 3.14, "between strains of ±0.5%": 3.14}}}}, "changes": {"from": "AlN with Sc on 33.3% of the cation sites, stress-free", "the wurtzite phase's static permittivity along c": {"r²SCAN+rVV10": 0.14, "r²SCAN": 0.1, "PBEsol": 0.19, "LDA": 0.25, "HSE06": 0.14, "methods_agree_on_the_sign": "yes"}, "the wurtzite phase's e33, in C/m²": {"r²SCAN+rVV10": 0.13, "r²SCAN": 0.11, "PBEsol": 0.14, "LDA": 0.17, "HSE06": 0.12, "methods_agree_on_the_sign": "yes"}, "the wurtzite phase's d33 with its plane clamped, in pm/V": {"r²SCAN+rVV10": 1.29, "r²SCAN": 1.11, "PBEsol": 1.66, "LDA": 1.94, "HSE06": 1.28, "methods_agree_on_the_sign": "yes"}, "the wurtzite phase's thickness coupling kt², in %": {"r²SCAN+rVV10": 2.4, "r²SCAN": 2.1, "PBEsol": 2.8, "LDA": 3.2, "HSE06": 2.4, "methods_agree_on_the_sign": "yes"}, "the wurtzite phase's C33, in GPa": {"r²SCAN+rVV10": -11, "r²SCAN": -10, "PBEsol": -10, "LDA": -12, "HSE06": -11, "methods_agree_on_the_sign": "yes"}}, "r²SCAN+rVV10_structure_of_the_wurtzite_phase": {"cell_A": [[9.802, 0.0, 0.0], [0.0, 11.318, 0.0], [0.0, 0.0, 9.978]], "fractional_positions": {"Al": "0.9996 0.0113 0.0016; 0.1660 0.2440 0.0011; 0.9974 0.1604 0.2519; 0.9939 0.0067 0.5039; 0.1527 0.2534 0.5026; 0.9944 0.1697 0.7527; 0.1629 0.4120 0.7549; 0.1599 0.9253 0.2557; 0.9904 0.4955 0.5130; 0.9956 0.6675 0.7447; 0.1598 0.9221 0.7510; 0.3330 0.1693 0.2622; 0.5055 0.4090 0.2597; 0.5103 0.2483 0.4999; 0.3387 0.4950 0.0082; 0.5030 0.7466 0.9989; 0.5098 0.9196 0.2593; 0.5134 0.7502 0.5055; 0.5052 0.9119 0.7462; 0.8322 0.2459 0.9999; 0.6694 0.1611 0.2584; 0.6737 0.9979 0.5051; 0.8325 0.2483 0.5051; 0.6740 0.1641 0.7476; 0.8297 0.4122 0.7517; 0.6598 0.4970 0.9992; 0.8363 0.9259 0.2591; 0.6767 0.5016 0.5057; 0.8305 0.7503 0.5129; 0.6720 0.6673 0.7537; 0.8389 0.9231 0.7482", "Sc": "0.1578 0.4096 0.2390; 0.9953 0.4949 0.9816; 0.1631 0.7566 0.9969; 0.1583 0.7543 0.4954; 0.3340 0.9989 0.0043; 0.5016 0.2532 0.0006; 0.3365 0.9987 0.4848; 0.3294 0.1647 0.7342; 0.5046 0.4175 0.7387; 0.3387 0.6729 0.2405; 0.3301 0.4945 0.4862; 0.3344 0.6675 0.7471; 0.6690 0.0000 0.9946; 0.8287 0.4094 0.2476; 0.8336 0.7573 0.9860; 0.6710 0.6681 0.2453", "Mg": "0.9970 0.6695 0.2579", "N": "0.9967 0.0011 0.1939; 0.1651 0.2290 0.1925; 0.9933 0.1671 0.4434; 0.1432 0.4122 0.4470; 0.9988 0.0073 0.6930; 0.1469 0.2552 0.6919; 0.9987 0.1729 0.9439; 0.1817 0.4066 0.9515; 0.9902 0.5040 0.1849; 0.1637 0.7666 0.2071; 0.9817 0.6575 0.4664; 0.1482 0.9297 0.4426; 0.9970 0.4969 0.7115; 0.1538 0.7585 0.7081; 0.9974 0.6677 0.9334; 0.1542 0.9319 0.9404; 0.3386 0.0023 0.2252; 0.5028 0.2442 0.2134; 0.3304 0.1854 0.4566; 0.5203 0.4114 0.4529; 0.3342 0.9831 0.6966; 0.5158 0.2408 0.6899; 0.3260 0.1695 0.9425; 0.4979 0.4263 0.9450; 0.3451 0.4883 0.2059; 0.5094 0.7673 0.1871; 0.3479 0.6762 0.4546; 0.5217 0.9095 0.4476; 0.3176 0.4925 0.6927; 0.5179 0.7512 0.6942; 0.3418 0.6587 0.9648; 0.5007 0.9021 0.9348; 0.6705 0.0003 0.2061; 0.8323 0.2318 0.1906; 0.6717 0.1616 0.4492; 0.8320 0.4119 0.4586; 0.6709 0.9992 0.6979; 0.8330 0.2488 0.6950; 0.6756 0.1706 0.9357; 0.8129 0.4058 0.9436; 0.6526 0.4939 0.1894; 0.6727 0.6656 0.4526; 0.8362 0.9151 0.4502; 0.6835 0.5095 0.6942; 0.8320 0.7561 0.7066; 0.6595 0.6589 0.9474; 0.8487 0.9302 0.9356", "O": "0.8370 0.7723 0.1959"}}, "run_times": ["one phase's search with PET-MAD, and its r²SCAN+rVV10 relaxations in our DFT code, 2 runs (96 atoms): 351 to 650 s each on 8 vCPUs (AMD EPYC).", "r²SCAN+rVV10 relaxations and responses to fields and strains, for 1 phase, in our DFT code (96 atoms): 1,343 s on 16 vCPUs (Intel Xeon Platinum 8488C).", "the phases relaxed again in r²SCAN, in our DFT code, with steps from PET-MAD (96 atoms): 32 s on 8 vCPUs (AMD EPYC).", "r²SCAN relaxations and responses to fields and strains, for 1 phase, in our DFT code (96 atoms): 745 s on 16 vCPUs (AMD EPYC).", "the phases relaxed again in PBEsol, in our DFT code, with steps from PET-MAD (96 atoms): 53 s on 8 vCPUs (AMD EPYC).", "PBEsol relaxations and responses to fields and strains, for 1 phase, in our DFT code (96 atoms): 269 s on 16 vCPUs (AMD EPYC 9R45).", "the phases relaxed again in LDA, in our DFT code, with steps from PET-MAD (96 atoms): 33 s on 8 vCPUs (AMD EPYC).", "LDA relaxations and responses to fields and strains, for 1 phase, in our DFT code (96 atoms): 235 s on 16 vCPUs (AMD EPYC 9R45).", "HSE06 relaxations and responses to fields and strains, for 1 phase, in our DFT code (96 atoms): 138 s on one H100."]}